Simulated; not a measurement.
{"formula": "In2AlMoO6", "space_group": "R3", "property": "refractive index and optical absorption", "method": {"name": "r²SCAN+U by independent particles, moved to HSE06's gap, without excitons, local fields, phonons or spin–orbit coupling", "program": "our DFT code", "known_error": "We have no test on magnets, and in our tests on 54 other crystals with direct gaps over 1.2 eV, it missed the refractive index measured below the gap by 3% on average."}, "notes": ["In a magnet one shift for all transitions is crude, and those within an ion's own shell, which colour many such crystals, are missing.", "Spin–orbit coupling, which is left out, may change the gap and this spectrum.", "The onsets share the error of HSE06's gap. In our one test on a magnet of a 4d or 5d metal HSE06's gap was about 2 eV wider than the measured one, and in 44 magnetic insulators of 3d metals it missed by 0.7 eV on average.", "The remaining notes are on the crystal's structure and ground state.", "In r²SCAN+U, our DFT code puts Mo₂O₃, of which our lists have no measured sample, 0.2 eV per Mo below a mixture of Mo and MoO₂, with the metal at its fitted energy. VASP, whose U acts on other orbitals, puts it 0.1 eV above. So the energy of a reaction in which trivalent Mo changes its valence is unsure by a few tenths of an eV per Mo, which can bear on the energy above the hull.", "The gap in r²SCAN+U may be too narrow, but a U on Mo or W can also open a gap in a crystal that is really a metal.", "r²SCAN+U can choose the wrong magnetic order, or give one to a crystal that really has none."], "caution": "Some of these results are doubtful; see the notes after them.", "structure": {"cell": {"a": 5.308, "c": 13.938}, "sites": [["In", "3a", 0, 0, 0], ["In", "3a", 0, 0, 0.4982], ["Al", "3a", 0, 0, 0.7118], ["Mo", "3a", 0, 0, 0.2131], ["O", "9b", 0.0024, 0.3778, 0.4466], ["O", "9b", 0.061, 0.6882, 0.2873]], "relaxed_in": "r²SCAN+U (U = 2.7 eV on Mo)", "starting_structure": "a calculated one from the Alexandria database"}, "values": {"refractive_index_at_long_wavelengths": 2.1, "electronic_permittivity": 4.42, "refractive_index_at_589_nm": 2.18, "refractive_index_at_589_nm_by_polarisation": {"across c": 2.21, "along c": 2.14}, "birefringence_at_long_wavelengths": 0.058, "birefringence_at_589_nm": 0.073, "abbe_number": null, "onset_of_direct_absorption_at_1_per_μm_eV": 2.84, "onset_above_band_gap_eV": 1.23, "onset_of_direct_absorption_at_10_per_μm_eV": 4.1, "direct_absorption_at_589_nm_per_μm": 0.2, "efficiency_of_an_ideal_solar_cell_0.5_μm_thick_by_direct_absorption_percent": 7.6}, "ground_state": {"method": "r²SCAN+U", "program": "our DFT code", "energy_above_hull_meV_per_atom": 61, "magnetic_order": "antiferromagnetic"}, "notes_on_the_results": {"notes": ["Every transition is moved down by 0.09 eV, which makes the least direct gap 1.81 eV, as in HSE06. The band gap in HSE06 is 1.61 eV, and without phonons nothing is absorbed between the two.", "The transition across r²SCAN+U's least direct gap is weak: its Kane energy 2|p|²/m is 0.02 eV, as a mean over polarisations. The first transition at that point whose mean Kane energy is 1 eV or more lies 1.65 eV higher.", "Direct absorption that is under 1 per μm, but can still matter in a thick piece, begins at the least direct gap of 1.81 eV.", "Some polarisation reaches 1 per μm at 2.69 eV, and at 3.28 eV all of them do, a spread of 0.59 eV. By axis, it is first reached at 2.71 eV across c and 3.28 eV along c.", "Up to 9 eV, the mean ε₂, smoothed by 0.1 eV, has peaks of 4.6 at 7.2 eV and 4.6 at 8.2 eV.", "Light of 589 nm lies above the direct gap, so the index there is the real part of a complex one, which we haven't tested and which can change fast with the wavelength. The mean index rises by 0.0525 from 656 to 486 nm, for an Abbe number of 22.6, which doesn't count, since the crystal absorbs at or near those wavelengths.", "Sunlight (AM1.5G) offers 25.1 mA/cm² above the band gap of 1.61 eV, of which a film 500 nm thick on a mirror, with no reflection at its front, absorbs 6.5 by direct transitions. With only the radiative loss of a perfect absorber with that gap, a film's efficiency would be 7.6%.", "HSE06 can hold up moments and open a false gap in a compound of a 4d or 5d metal that is really a metal, as many ruthenates and molybdates are."]}, "run_times": {"this_property": ["Our DFT code, HSE06 single point, 2 runs (20 atoms, 32 k-points, spin-polarised): 33 to 34 s each on 16 vCPUs (AMD EPYC).", "Our DFT code, PBEsol+U single point (20 atoms, 12 k-points, spin-polarised): 13 s on 4 vCPUs (AMD EPYC).", "Our DFT code, r²SCAN+U single point with independent-particle optics (20 atoms, 256 k-points, 142 bands, k·p interpolation between the k-points, spin-polarised): 2.7 min on 16 vCPUs (AMD EPYC).", "Our DFT code, r²SCAN+U single point with independent-particle optics (20 atoms, 256 k-points, 1 k-point for the optics, 38 empty bands, spin-polarised): 80 s on 16 vCPUs (AMD EPYC).", "Together these used 83 vCPU-minutes."]}}